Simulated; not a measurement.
{"formula": "Sc6Si2SbSe3", "space_group": "C2/m", "property": "optical response and colour of a metal", "method": {"name": "r²SCAN", "program": "dft", "known_error": "In our tests on 21 metals, its reflectance near 633 nm missed the measured one by 4 percentage points in the median, but by 19 to 28 in copper, TiN and AuAl₂, and in an earlier test by 38 in VN."}, "notes": ["The spectrum is that of independent particles, without local fields or spin–orbit coupling. The free electrons' damping isn't calculated, but taken as 0.1 eV. The transitions between bands are smeared by 0.1 eV, and their lifetimes, which would smooth peaks and dips, are left out.", "A reflectance is a flat surface's at normal incidence, and the colour is that of its mirror reflection in daylight. They and ε are means over polarisations. The film is free-standing and has that mean ε, and the sunlight is AM1.5G. The sphere is far smaller than the wavelength, and a value for a range is a mean over photon energy.", "The lowest plasmon is taken as the first energy at which ε₁ rises through zero with an ε₂ under 2, or under 5 if that zero is sharp. The strongest peak of energy loss can lie far higher. Over 8 eV ε₁ often grazes zero, so the plasmon can be many eV wide, and another zero could have counted. Its energy hasn't been tested against measurement."], "structure": {"cell": {"a": 17.157, "b": 3.912, "c": 7.907, "beta": 103.74}, "sites": [["Sc", "4i", 0.1712, 0, 0.5761], ["Sc", "4i", 0.1717, 0, 0.1027], ["Sc", "4i", 0.4929, 0, 0.7376], ["Si", "4i", 0.3325, 0, 0.664], ["Sb", "2a", 0, 0, 0], ["Se", "2c", 0, 0, 0.5], ["Se", "4i", 0.3355, 0, 0.166]], "relaxed_in": "r²SCAN", "starting_structure": "a calculated one from the Alexandria database"}, "values": {"unscreened_plasma_energy_of_free_electrons_eV": 3.14, "least_unscreened_plasma_energy_over_polarisations_eV": 2.94, "polarisation_of_plasmon_and_onset": "in the direction in which the crystal conducts best", "lowest_plasmon_eV": 17.13, "interband_onset_eV": 0.5, "reflectance_percent": {"450 nm": 38, "550 nm": 38, "633 nm": 44, "650 nm": 44}, "permittivity_at_633_nm": {"ε1": 3.6, "ε2": 14}, "interband_ε2": {"0.5 eV": 1.1, "0.75 eV": 5.2, "1 eV": 10, "1.25 eV": 14, "1.5 eV": 15, "2 eV": 13, "3 eV": 10, "5 eV": 8.2}, "colour_CIELAB": {"L*": 69, "a*": 4, "b*": 1, "C*": 4}, "sunlight_absorbed_by_an_opaque_piece_percent": 58, "daylight_through_a_10_nm_film_percent": 37, "width_of_hyperbolic_range_eV": 0.0, "absorption_of_a_small_sphere_in_water_um2_per_um3": {"400 to 700 nm": 16, "700 to 1350 nm": 5.3}, "mean_interband_ε2_from_800_to_2500_nm": 9.6}, "ground_state": {"method": "r²SCAN", "program": "dft", "energy_above_hull_meV_per_atom": 40, "magnetic_order": "none"}, "notes_on_the_results": {"notes": ["The free electrons' plasma energy is 3.14 eV (3.3 along b, 3.1 at 50° from c and 2.9 at 37° from a). The plasmon is given for light polarised in the direction in which the crystal conducts best. That polarisation's ε₁ first rises through zero at 0.68 eV, but with an ε₂ of 8.0 that is too damped to count as a plasmon. The lowest zero that is sharp, or has little loss, is the plasmon at 17.13 eV.", "Up to 8 eV, the mean ε₂ of the transitions between bands has a local peak of 16 at 1.6 eV. For light polarised in the direction in which the crystal conducts best, the ε₂ of the transitions between bands first reaches 1 at 0.50 eV. A clear window, in which it stays under 1 just above the plasmon, is looked for only where the plasmon lies under 5 eV.", "At 633 nm, depending on the polarisation, the reflectance runs from 42 to 45%, a contrast of 2 points by the unrounded values.", "Between 0.5 and 5 eV, a small sphere of it in water absorbs with its most prominent peak at 0.65 eV, where its cross-section for each volume is 11 μm² per μm³ and ε is −3.6 + 4.3i for the polarisation that absorbs most. By 5 eV that cross-section has risen further, to 45. The sphere's plasmon needs ε₁ near −3.5 and a small ε₂.", "From 5.48 eV to 6.44 eV, ε₁ is negative for one polarisation and positive for another, and that is the widest of several such stretches. But to count as hyperbolic it has to be larger in size than ε₂ in both, and no such range is 0.05 eV wide. Within that stretch it comes nearest at 5.99 eV, where ε is −0.79 + 6.8i at 48° from a and 0.77 + 6.7i at 34° from c."]}, "run_times": {"this_property": ["r²SCAN single point with independent-particle optics (12 atoms, 270 k-points, 174 bands, k·p interpolation between the k-points): 38 s on 16 vCPUs (AMD EPYC)."]}}